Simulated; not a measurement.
{"formula": "CaPtGaSn", "space_group": "C2/m", "property": "electric field gradients and quadrupole couplings", "method": {"name": "r²SCAN", "program": "dft", "known_error": "These runs use's own PAW data, which differ from the ground state's."}, "notes": ["The gradients are for atoms at rest. Vzz is the tensor's principal value of largest size. A coupling is the size of eQVzz/h, for the isotope's tabulated quadrupole moment Q (Stone, IAEA, INDC(NDS)-0833, 2021).", "Spin–orbit coupling is left out, which can move the gradients at and beside Pt and Sn. In our tests it moved some heavy elements' by next to nothing, and Bi's in Bi₂Se₃ by over half.", "We haven't compared a gradient at Pt with measurement, so the known error doesn't cover it."], "caution": "Some of these results are doubtful; see the notes after them.", "values": {"sites": {"Ca": {"Vzz_1e21_V_per_m2": -2.58, "asymmetry": 0.97, "isotope": "43Ca", "quadrupole_coupling_size_MHz": 2.55, "highest_NQR_line_MHz": 0.491}, "Pt": {"Vzz_1e21_V_per_m2": -8.59, "asymmetry": 0.6, "Vzz_axis": "along b"}, "Ga": {"Vzz_1e21_V_per_m2": 5.02, "asymmetry": 0.44, "isotope": "69Ga", "quadrupole_coupling_size_MHz": 20.8, "highest_NQR_line_MHz": 10.7}, "Sn": {"Vzz_1e21_V_per_m2": 12.8, "asymmetry": 0.05}}}, "structure": {"cell": {"a": 10.66, "b": 4.347, "c": 7.2, "beta": 90.43}, "sites": [["Ca", "4i", 0.0728, 0, 0.2744], ["Pt", "4i", 0.209, 0, 0.7347], ["Ga", "4i", 0.3557, 0, 0.4486], ["Sn", "4i", 0.3604, 0, 0.0505]], "relaxed_in": "r²SCAN", "starting_structure": "a calculated one from the Open Quantum Materials Database"}, "ground_state": {"method": "r²SCAN", "program": "dft", "energy_above_hull_meV_per_atom": 10, "magnetic_order": "none"}, "notes_on_the_results": {"notes": ["By Löwdin's projections in the DFT code, Pt's d orbitals hold 9.04 electrons, and dxy + dx²−y² − (dxz + dyz)/2 − dz² is −0.02, with z along the axis of Vzz. These counts move charge from anions to cations, so they compare only between sites with like neighbours, and to about 0.03 electron. A positive imbalance makes Vzz more positive, but uneven p orbitals, which aren't counted, often outweigh it.", "The gradient at Pt is what is left of large parts that cancel.", "At Ca, Ga and Sn, a coarser mesh of k-points may change the gradient by up to a quarter, or by 0.04 × 10²¹ V/m² where it is small.", "Where the asymmetry is near 1, Vzz's sign and axis say little.", "The remaining notes are on the crystal's structure and ground state.", "The crystal lies 10 meV per atom above another structure of this formula, one from OQMD in space group Cmc2_1."]}, "run_times": {"this_property": ["r²SCAN single point with electric field gradients (8 atoms, 2,520 k-points): 20 s on 16 vCPUs (Intel Xeon).", "r²SCAN single point with electric field gradients on a coarser k-mesh as a check (8 atoms, 1,296 k-points): 2.2 min on 4 vCPUs (Intel Xeon).", "r²SCAN single point (8 atoms, 540 k-points): 14 s on 16 vCPUs (AMD EPYC).", "Together these used 18 vCPU-minutes."]}}